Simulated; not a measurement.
{"formula": "La3Ir2In3", "space_group": "C2/m", "property": "orbital make-up of the electronic states", "method": {"name": "r²SCAN, with Löwdin's projections of the states", "program": "our DFT code", "known_error": "In our tests on 61 crystals, our DFT code and VASP agreed within 0.05 eV on a centre and 1 point on a share nine times in ten, but another choice of orbitals often changes a share by 10 to 60% of itself, and typically moves a centre by 0.1 eV, or by 0.3 for an early metal's d and 0.7 for a metal's p."}, "notes": ["Our DFT code projects the states on free atoms' orbitals, made orthogonal by Löwdin's method, and our own script averages over energy, so counts and shares are approximate.", "A shell's centre is the mean energy of the middle 80% of its filled states, over all its element's atoms, and its marks are the means around their 10% and 90% points. Its count includes its share of the bonds, so a formally empty shell has one too.", "Energies are from the Fermi level, and states are counted down to −12 eV, or −17 for La 5d, In 5s and In 5p. A shell may have gaps between its marks, so its centre is a mean and needn't be a level. Weight in a distant band can pull a mark far out, and the centre too.", "Densities of states are of both spins, and are converged to about 5%, except beside narrow peaks and in dips. Those at the Fermi level are averaged over about 0.1 eV, so beside a steep edge they take in its tail.", "The rest of the states lies in shells that aren't named, such as most elements' outer s, or in no orbital, as between the atoms. Most metals' empty p shells aren't projected on, so their neighbours' counts and shares take in part of that weight.", "The d shell of La is wide enough to take in part of the neighbours' states, so its weight in the filled states and at the Fermi level can be too high.", "The f shell of La is empty in the free atom, so its count is mixed in from other states, and its weight in the filled states and at the Fermi level depends much on the projection.", "These states are calculated without spin–orbit coupling, which would split In 5p and Ir 5d."], "structure": {"cell": {"a": 16.901, "b": 4.798, "c": 5.298, "beta": 100.69}, "sites": [["La", "2a", 0, 0, 0], ["La", "4i", 0.1682, 0, 0.5813], ["Ir", "4i", 0.2113, 0, 0.1041], ["In", "2d", 0, 0.5, 0.5], ["In", "4i", 0.3637, 0, 0.943]], "relaxed_in": "r²SCAN", "starting_structure": "a calculated one from the Alexandria database"}, "values": {"filled_shells": {"La 5d": {"electrons_per_atom": 2.1, "centre_eV": -2.43, "lower_mark_eV": -5.4, "upper_mark_eV": -0.5}, "La 4f": {"electrons_per_atom": 0.2, "centre_eV": -1.78, "lower_mark_eV": -3.5, "upper_mark_eV": -0.3}, "Ir 5d": {"electrons_per_atom": 8.0, "centre_eV": -2.68, "lower_mark_eV": -4.0, "upper_mark_eV": -1.3}, "In 5s": {"electrons_per_atom": 1.2, "centre_eV": -5.67, "lower_mark_eV": -7.2, "upper_mark_eV": -2.4}, "In 5p": {"electrons_per_atom": 2.0, "centre_eV": -2.13, "lower_mark_eV": -5.1, "upper_mark_eV": -0.5}}, "states_at_the_fermi_level_per_eV_per_atom": 0.46, "mean_states_per_eV_per_atom_in_ranges_from_the_fermi_level": {"−1.5 to 0 eV": 0.69, "−0.3 to 0 eV": 0.45, "0 to 0.3 eV": 0.46, "0 to 1.5 eV": 0.69}, "shares_at_the_fermi_level_percent": {"La 5d": 35, "In 5p": 32, "Ir 5d": 15, "La 4f": 6, "In 5s": 3, "the rest": 9}, "states_at_the_fermi_level_per_eV_per_atom_of_its_element": {"La 5d": 0.43, "La 4f": 0.074, "Ir 5d": 0.27, "In 5s": 0.036, "In 5p": 0.4}}, "ground_state": {"method": "r²SCAN", "program": "our DFT code", "energy_above_hull_meV_per_atom": 24, "magnetic_order": "none"}, "notes_on_the_results": {"notes": ["Within 1.5 eV of the Fermi level the density of states, per eV and atom and averaged over about 0.1 eV, is highest (1.12) at −1.40 eV. Within 1.5 eV of the Fermi level it is lowest (0.44) at −0.20 eV."]}, "run_times": {"this_property": ["Our DFT code, r²SCAN single point with density of states (8 atoms, 448 k-points, 2,548-point k-mesh for the density of states): 53 s on 16 vCPUs (AMD EPYC)."]}}